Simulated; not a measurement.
{"formula": "La3Pd2Ag3", "space_group": "Cmcm", "property": "orbital make-up of the electronic states", "method": {"name": "r²SCAN, with Löwdin's projections of the states", "program": "our DFT code", "known_error": "In our tests on 61 crystals, our DFT code and VASP agreed within 0.05 eV on a centre and 1 point on a share nine times in ten, but another choice of orbitals often changes a share by 10 to 60% of itself, and typically moves a centre by 0.1 eV, or by 0.3 for an early metal's d and 0.7 for a metal's p."}, "notes": ["Our DFT code projects the states on free atoms' orbitals, made orthogonal by Löwdin's method, and our own script averages over energy, so counts and shares are approximate.", "A shell's centre is the mean energy of the middle 80% of its filled states, over all its element's atoms, and its marks are the means around their 10% and 90% points. Its count includes its share of the bonds, so a formally empty shell has one too.", "Energies are from the Fermi level, and states are counted down to −12 eV, or −17 for La 5d. A shell may have gaps between its marks, so its centre is a mean and needn't be a level. Weight in a distant band can pull a mark far out, and the centre too.", "Densities of states are of both spins, and are converged to about 5%, except beside narrow peaks and in dips. Those at the Fermi level are averaged over about 0.1 eV, so beside a steep edge they take in its tail.", "The rest of the states lies in shells that aren't named, such as most elements' outer s, or in no orbital, as between the atoms. Most metals' empty p shells aren't projected on, so their neighbours' counts and shares take in part of that weight.", "The d shell of La is wide enough to take in part of the neighbours' states, so its weight in the filled states and at the Fermi level can be too high.", "The f shell of La is empty in the free atom, so its count is mixed in from other states, and its weight in the filled states and at the Fermi level depends much on the projection."], "values": {"filled_shells": {"La 5d": {"electrons_per_atom": 2.2, "centre_eV": -2.09, "lower_mark_eV": -5.0, "upper_mark_eV": -0.3}, "La 4f": {"electrons_per_atom": 0.2, "centre_eV": -2.21, "lower_mark_eV": -5.2, "upper_mark_eV": -0.2}, "Pd 4d": {"electrons_per_atom": 9.3, "centre_eV": -3.1, "lower_mark_eV": -4.5, "upper_mark_eV": -2.4}, "Ag 4d": {"electrons_per_atom": 9.7, "centre_eV": -5.15, "lower_mark_eV": -5.6, "upper_mark_eV": -4.0}}, "states_at_the_fermi_level_per_eV_per_atom": 0.55, "mean_states_per_eV_per_atom_in_ranges_from_the_fermi_level": {"−1.5 to 0 eV": 0.45, "−0.3 to 0 eV": 0.55, "0 to 0.3 eV": 0.6, "0 to 1.5 eV": 0.9}, "shares_at_the_fermi_level_percent": {"La 5d": 58, "La 4f": 6, "Pd 4d": 5, "Ag 4d": 2, "the rest": 28}, "states_at_the_fermi_level_per_eV_per_atom_of_its_element": {"La 5d": 0.85, "La 4f": 0.089, "Pd 4d": 0.1, "Ag 4d": 0.035}}, "structure": {"cell": {"a": 4.179, "b": 10.548, "c": 17.684}, "sites": [["La", "4c", 0, 0.1681, 0.25], ["La", "8f", 0, 0.4344, 0.1031], ["Pd", "8f", 0, 0.2762, 0.6225], ["Ag", "4c", 0, 0.8843, 0.25], ["Ag", "8f", 0, 0.1451, 0.0269]], "relaxed_in": "r²SCAN", "starting_structure": "a calculated one from the Alexandria database"}, "ground_state": {"method": "r²SCAN", "program": "our DFT code", "energy_above_hull_meV_per_atom": 31, "magnetic_order": "none"}, "notes_on_the_results": {"notes": ["Within 1.5 eV of the Fermi level the density of states, per eV and atom and averaged over about 0.1 eV, is highest (1.25) at +1.35 eV. Within 1.5 eV of the Fermi level it is lowest (0.36) at −1.30 eV."]}, "run_times": {"this_property": ["Our DFT code, r²SCAN single point with density of states (16 atoms, 243 k-points, 1,156-point k-mesh for the density of states): 74 s on 16 vCPUs (AMD EPYC)."]}}